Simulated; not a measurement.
{"formula": "LaY3(BO3)4", "space_group": "R32", "property": "Seebeck coefficient against doping and temperature", "of": {"carriers": "holes"}, "method": {"name": "Boltzmann equation at a constant relaxation time, on HSE06's bands with spin–orbit coupling, as our own script fitted them to its levels and r²SCAN's", "program": "The DFT code and BoltzTraP2 26.3.1", "known_error": "In our only tests with gaps over 1 eV in r²SCAN, on three oxides and TiCoSb, whose gaps reach 2.2 eV, it fell short of all 14 measured coefficients, typically by a third."}, "notes": ["BoltzTraP2 interpolated the bands from 56 k-points that symmetry leaves distinct, and misses further points near the edges by about 3 meV.", "Each mass is that of one parabolic band with as many holes and the same conductivity or Seebeck coefficient.", "The values without an axis are for grains of all orientations side by side.", "While one sign of carrier conducts, the coefficient depends on how the relaxation time changes with energy, and not on its length. The second set of values has scattering in proportion to the density of states, which in doped crystals missed measurements by more, nearly always falling short, and sometimes had the wrong sign.", "Doping only moves the Fermi level in the static crystal's bands, which is crude at 10²¹ per cm³. Phonon drag and polarons are left out, and whether the crystal can be so doped or so heated isn't calculated.", "The remaining notes are on the crystal's structure and ground state.", "The gap in r²SCAN is typically 20 to 30% too narrow, by our tests."], "caution": "Some of these results are doubtful; see the notes after them.", "structure": {"cell": {"a": 10.147, "c": 8.536}, "sites": [["La", "3a", 0, 0, 0], ["Y", "9d", 0.5375, 0, 0], ["B", "3b", 0, 0, 0.5], ["B", "9e", 0.4609, 0, 0.5], ["O", "9e", 0.5962, 0, 0.5], ["O", "9e", 0.8646, 0, 0.5], ["O", "18f", 0.0061, 0.2018, 0.1731]], "relaxed_in": "r²SCAN", "starting_structure": "a calculated one from the Alexandria database"}, "values": {"net_doping_per_cm3": [1e+18, 1e+19, 1e+20, 1e+21], "seebeck_coefficient_microvolt_per_K": {"300 K": [582, 385, 199, 74], "600 K": [697, 500, 306, 144], "900 K": [769, 571, 375, 194]}, "seebeck_coefficient_with_scattering_by_density_of_states_microvolt_per_K": {"300 K": [515, 318, 135, 7], "600 K": [613, 415, 221, 53], "900 K": [679, 481, 285, 103]}, "seebeck_coefficient_by_axis_microvolt_per_K": {"a": {"300 K": [582, 385, 199, 79], "600 K": [702, 504, 310, 150], "900 K": [775, 576, 380, 199]}, "c": {"300 K": [583, 386, 198, 62], "600 K": [687, 489, 295, 128], "900 K": [754, 556, 359, 178]}}, "conductivity_over_relaxation_time_1e18_per_ohm_m_s": {"300 K": [0.012, 0.12, 1.1, 8.0], "600 K": [0.0087, 0.087, 0.84, 6.6], "900 K": [0.0063, 0.063, 0.61, 5.3]}, "conductivity_over_relaxation_time_by_axis_1e18_per_ohm_m_s": {"a": {"300 K": [0.013, 0.13, 1.2, 8.5], "600 K": [0.0093, 0.093, 0.9, 7.2], "900 K": [0.0069, 0.068, 0.67, 5.9]}, "c": {"300 K": [0.011, 0.11, 1.0, 6.9], "600 K": [0.0075, 0.075, 0.72, 5.4], "900 K": [0.0051, 0.051, 0.5, 4.1]}}, "fermi_level_below_the_valence_band_top_eV": {"300 K": [-0.11, -0.05, 0.02, 0.14], "600 K": [-0.29, -0.17, -0.05, 0.1], "900 K": [-0.51, -0.33, -0.15, 0.05]}, "conductivity_mass_in_electron_masses": {"300 K": [2.3, 2.3, 2.5, 3.5], "600 K": [3.2, 3.2, 3.4, 4.3], "900 K": [4.5, 4.5, 4.6, 5.3]}, "seebeck_mass_in_electron_masses": {"300 K": [2.0, 2.0, 2.0, 2.6], "600 K": [2.4, 2.4, 2.5, 2.9], "900 K": [2.8, 2.8, 2.8, 3.0]}, "highest_power_factor_over_relaxation_time_1e10_W_per_m_K2_s": {"300 K": 4.9, "600 K": 14, "900 K": 20}, "doping_at_that_power_factor_per_cm3": {"300 K": 2e+20, "600 K": 1e+21, "900 K": 1e+21}, "seebeck_coefficient_at_that_power_factor_microvolt_per_K": {"300 K": 139, "600 K": 144, "900 K": 194}, "gap_of_these_bands_eV": 6.45}, "ground_state": {"method": "r²SCAN", "program": "dft", "energy_above_hull_meV_per_atom": 45, "magnetic_order": "none"}, "notes_on_the_results": {"notes": ["The bands are r²SCAN's, corrected by a fit to HSE06's own levels at 48 k-points. Near the edges the fit misses a point that is left out of it by about 16 meV, on average.", "The bands have a gap of 6.45 eV, against a gap of 4.71 eV in r²SCAN with spin–orbit coupling. HSE06 places f bands only roughly, so these results would be unreliable if the narrow f bands of La lay near a band edge, which this calculation doesn't tell.", "Within 0.3 eV of their top, the valence bands have maxima at Γ (one valley), at a point near k = (0.02, 0.3, 0.02) (one valley, in one spin–orbit branch, 0.22 eV lower) and at a point near k = (0, 0.28, 0.02) (one valley, in one spin–orbit branch, 0.24 eV lower). Here k is in the reciprocal axes of the conventional cell. Near the conduction band's bottom the fit misses one of HSE06's own levels by 32 meV. Valleys with a barrier of under 15 meV between them count as one. Where the coupling parts the spins, a valley that is named for a point may lie beside it.", "The highest power factor is sought among the dopings of 10¹⁷ to 10²¹ per cm³ that give the coefficient the carriers' own sign, and leave the Fermi level within 0.5 eV of the gap. At 600 and 900 K it is still rising at one of those limits."]}, "run_times": {"this_property": ["r²SCAN+SOC single point with band energies, 5 runs (20 atoms, 54 k-points): from 12 s (bands at 4 k-points) to 39 s (bands at 32 k-points) on 16 vCPUs, summing to 2.2 min.", "Gaussian-process model of a hybrid's correction to the bands, 4 runs: 1 to 2 s each on 4 vCPUs (Intel Xeon), summing to 7 s.", "HSE06+SOC single point with band energies, 4 runs (20 atoms, 3×3×3 k-mesh, light settings): from 3.1 min to 10 min (both of those: bands at 12 k-points) on 16 vCPUs, summing to 20 min.", "BoltzTraP2, band interpolation and Boltzmann transport (20 atoms, 32 bands, 56 irreducible k-points): 7 s on 4 vCPUs (Intel Xeon).", "BoltzTraP2, band interpolation and search for valleys (20 atoms, 32 bands, 56 irreducible k-points): 2 s on 4 vCPUs (Intel Xeon).", "Together these used 6.0 vCPU-hours."]}}